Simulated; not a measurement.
{"formula": "KLiYF5", "space_group": "P2_1/c", "property": "spin–orbit splittings at the band edges", "method": {"name": "r²SCAN with spin–orbit coupling", "program": "dft", "known_error": "In our tests on 11 semiconductors with no atom heavier than tellurium, r²SCAN's split-off energies were typically 5% under the measured ones (in Carrier and Wei, arXiv:cond-mat/0403409), while its gaps are usually too narrow, and its spin splittings have had only one test against measurement (Sakano et al., arXiv:1205.3005)."}, "notes": ["The bands, and so the gap, were made self-consistent with spin–orbit coupling, with no atom moved.", "The crystal has an inversion, which with time reversal keeps every level twofold, so no band's spins are split.", "Coordinates of k are in the reciprocal axes of the conventional cell.", "The remaining notes are on the crystal's structure and ground state.", "The gap of a halide in r²SCAN is typically 25 to 35% too narrow, by our tests."], "structure": {"cell": {"a": 6.447, "b": 11.697, "c": 6.269, "beta": 113.58}, "sites": [["K", "4e", 0.0551, 0.1508, 0.0408], ["Li", "4e", 0.4394, 0.745, 0.5391], ["Y", "4e", 0.3176, 0.5026, 0.18], ["F", "4e", 0.044, 0.5095, 0.8249], ["F", "4e", 0.276, 0.6966, 0.2218], ["F", "4e", 0.2908, 0.175, 0.7834], ["F", "4e", 0.3345, 0.5331, 0.549], ["F", "4e", 0.4619, 0.1058, 0.4627]], "relaxed_in": "r²SCAN", "starting_structure": "a measured one from the Crystallography Open Database"}, "values": {"r²SCAN_gap_without_the_coupling_eV": 8.19, "r²SCAN_gap_with_the_coupling_eV": 8.19, "valence_top_at": "near k = (0.17, 0, 0.17)", "conduction_bottom_at": "Γ", "valence_spin_splitting_meV": 0, "valence_spin_splitting_coefficient_α_eV_Å": 0, "conduction_spin_splitting_meV": 0, "conduction_spin_splitting_coefficient_α_eV_Å": 0}, "ground_state": {"method": "r²SCAN", "program": "dft", "energy_above_hull_meV_per_atom": 0, "magnetic_order": "none"}, "notes_on_the_results": {"notes": ["Without the coupling, neither edge is a threefold level that lies clear of the other bands, so no split-off energy is given."]}, "run_times": {"this_property": ["r²SCAN+SOC single point with band energies (32 atoms, 24 k-points, with a search for the band edges over many further k-points): 34 s on 16 vCPUs (AMD EPYC)."]}}